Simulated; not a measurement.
{"material": "LaPt₂ on AlGaN₂(0001)", "family": "contacts to nitride semiconductors", "design": {"semiconductor": "AlGaN2", "face": "(0001)", "contact": "LaPt2"}, "name": "LaPt₂ on AlGaN₂(0001)", "semiconductor": "AlGaN2", "semiconductor_face": "(0001)", "contact": "LaPt2", "contact_structure": "relaxed from COD 1523578", "contact_space_group": "Fd-3m", "spin": "none, so any magnetic order is left out", "terminating_element": null, "segregated_element": null, "method": "Periodic cells of alternating semiconductor and contact, each with two interfaces and its own orientation of the contact, which takes the strain. The learned potential PET-MAD chose each cell's endings and arrangement. Our DFT code then relaxed all but the semiconductor's middle in r²SCAN (PAW, 480 eV). A barrier joins r²SCAN's Fermi level to the bulk's HSE06 band edges through the electrostatic potential in that middle, with spin–orbit coupling in the valence edge. It is the named face's, and the interface energy is the mean of that face's and the opposite one's. The interface energy is against the bulk semiconductor and the strained contact, whose strain energy is the learned potential's, at the chemical potentials given, which are in the middle of any range that is left free, and against the pure element for any added atoms. That with no reservoir has each cell at the potentials that favour it least, of those that the two crystals allow with the difference between the two mixed elements held as given. A relaxation has settled once its forces are under 0.12 eV/Å and the next step promises under 0.03 eV, or once they are under 0.35 eV/Å and two steps have gained under 0.03 eV.", "check_against_measurements": {"summary": "This method failed its comparison with measurements on such contacts. Against published electron barriers of 13 contacts on GaN and AlN, it was 1.16 eV off (root mean square), though studies of n-type and p-type layers differ by more than that among themselves. Within one study, the difference between two contacts was 1.00 eV off, which is worse than the 0.42 eV of predicting none. AlGaN₂, BN, most compounds and interface energies are unchecked. That comparison came before the search was made to favour stoichiometric faces, and a rerun of most of its cases was still worse than predicting none. The calculated gaps of GaN and AlN are 3.15 and 5.61 eV, against a measured 3.43 (Liu et al., MRS Proceedings) and 6.02 (Physical Review B 82, 075208, 2010). So these values are this method's, and aren't known to be a real contact's.", "properties": {}}, "notes": ["with one cell, the barrier is that of the arrangement found, and another search could give a different one", "across this face the ordered alloy is a stack of pure planes, and each face is tried with only three of its four endings, so which parent compound's layer the contact meets, and a surplus of up to a plane, needn't be a preference", "on this polar face the barrier is rough, as the potential's slope in the semiconductor's middle is followed in a straight line to the face", "every interface is clean and at 0 K; the search lets the outer 3 to 4 Å of each crystal mix, which for a reactive metal can take up most or all of the contact, as that may be only 11 Å thick", "the search is short and can miss the lowest arrangement, and the barriers have no image lowering or band bending", "the k-mesh is shifted to leave out the zone's centre, so states at a band's very edge aren't sampled; a negative barrier means that the Fermi level lies in the band, and its size is rough", "VASP supplied the band edges' small steps from the k-mesh to the true extrema, and the spin–orbit shift", "the two mixed elements' chemical potentials differ as the energies of formation of AlN and GaN do, or as nearly as the contact allows", "in choosing the cells, any more or less N than a stoichiometric face has was priced at whichever end of the semiconductor's range of chemical potentials favours it least", "AlGaN₂ is an ordered crystal, which stands for the alloy with equal parts", "the search could add or remove outer atoms, so the element that meets the contact needn't be the one that usually ends this face"], "electron_barrier_eV": 1.96, "hole_barrier_eV": 2.23, "hse06_band_gap_eV": 4.18, "interface_energy_J_per_m2": 1.28, "interface_energy_with_no_reservoir_J_per_m2": 1.28, "values_are": "means over the cells", "cells_without_a_result": 0, "barrier_standard_error_eV": 0.27, "barrier_standard_error_is": "from the 0.27 eV by which such a contact's cells usually scatter", "chemical_potentials_against_the_elements_eV": {"Al": -2.6, "Ga": -0.65, "N": -0.65, "La": -1.74, "Pt": -0.87}, "cells": [{"contact_face": "(111)", "contact_strains_percent": [-1.5, -1.5], "area_angstrom2": 25.7, "formula": "Al12Ga15La6N27Pt12", "electron_barrier_eV": 1.96, "hole_barrier_eV": 2.23, "interface_energy_J_per_m2": 1.28, "rough_electron_barrier_at_the_opposite_face_eV": 2.91, "k_mesh": [6, 6, 1], "largest_force_eV_per_angstrom": 0.093, "relaxation_settled": true, "thickest_mixed_layer_angstrom": 0.0, "contact_atoms": 18, "contact_atoms_over_3.6_angstrom_from_the_semiconductors": 15, "structure_from_the_learned_potential": {"lattice_angstrom": [[0.0, 5.448, 0.0], [-4.718, -2.724, 0.0], [-0.026, 1.835, 38.547]], "species": ["Pt", "Pt", "Pt", "La", "N", "N", "N", "Ga", "Ga", "Ga", "N", "N", "N", "Al", "Al", "Al", "N", "N", "N", "Ga", "Ga", "Ga", "N", "N", "N", "Al", "Al", "Al", "N", "N", "N", "Ga", "Ga", "Ga", "N", "N", "N", "Al", "Al", "Al", "N", "N", "N", "Ga", "Ga", "Ga", "Al", "N", "N", "N", "Al", "Al", "N", "Ga", "N", "Ga", "N", "Ga", "Pt", "La", "Pt", "Pt", "Pt", "La", "Pt", "La", "Pt", "Pt", "Pt", "La", "Pt", "La"], "cartesian_positions_angstrom": [[-4.671, -1.829, -14.552], [-2.347, 2.272, -14.551], [-2.344, -0.49, -14.545], [-0.007, 3.633, -12.229], [-0.003, 5.391, -10.541], [-3.194, 0.026, -10.544], [-1.527, 2.749, -10.54], [-0.001, 1.748, -9.848], [-1.632, -0.876, -9.846], [-3.09, 1.848, -9.848], [0.0, 1.805, -7.882], [-1.582, -0.904, -7.881], [-3.137, 1.82, -7.882], [-3.15, 0.002, -7.321], [0.0, 5.442, -7.322], [-1.568, 2.726, -7.322], [-3.148, 0.001, -5.424], [-0.001, -0.002, -5.424], [-1.572, 2.725, -5.424], [-4.719, -0.908, -4.762], [-1.574, 4.541, -4.762], [-3.146, 1.817, -4.762], [-4.718, -0.908, -2.798], [-1.573, 4.54, -2.798], [-3.145, 1.816, -2.798], [-3.145, 0.0, -2.226], [0.0, 0.0, -2.226], [-1.573, 2.724, -2.226], [-3.145, 0.0, -0.334], [0.0, 0.0, -0.334], [-1.573, 2.724, -0.334], [-4.718, -0.908, 0.334], [-1.573, 4.54, 0.334], [-3.145, 1.816, 0.334], [-4.718, -0.908, 2.3], [-1.573, 4.54, 2.3], [-3.145, 1.816, 2.3], [-3.145, 0.0, 2.872], [0.0, 0.0, 2.872], [-1.573, 2.724, 2.872], [-3.147, 0.002, 4.798], [-0.002, 0.001, 4.764], [-1.574, 2.724, 4.756], [-4.74, -0.915, 5.426], [-1.557, 4.526, 5.425], [-3.143, 1.84, 5.426], [-1.573, 2.725, 8.05], [-4.756, -0.92, 7.399], [-3.137, 1.854, 7.398], [-1.542, 4.514, 7.399], [-3.145, -0.0, 7.806], [-4.717, -2.723, 7.997], [-3.148, 0.001, 9.614], [-1.684, 4.687, 10.576], [-4.718, -2.724, 9.948], [-3.216, 1.65, 10.574], [-1.573, 2.725, 10.112], [-4.538, -0.886, 10.575], [-3.148, -0.004, 12.673], [-1.574, 2.718, 13.071], [-1.568, 0.021, 14.939], [-3.962, 1.347, 14.941], [-3.913, -1.388, 14.937], [-1.582, 2.719, 16.563], [-0.005, -0.005, 17.237], [-3.153, -0.003, 17.795], [-3.152, 2.721, 19.502], [-0.789, 4.084, 19.499], [-0.791, 1.356, 19.5], [-3.155, 0.001, 21.224], [-1.578, 2.72, 21.752], [-0.007, 0.003, 22.612]]}, "structure_relaxed_in_r2scan": {"lattice_angstrom": [[0.0, 5.448, 0.0], [-4.718, -2.724, 0.0], [-0.027, 1.839, 38.531]], "species": ["Pt", "Pt", "Pt", "La", "N", "N", "N", "Ga", "Ga", "Ga", "N", "N", "N", "Al", "Al", "Al", "N", "N", "N", "Ga", "Ga", "Ga", "N", "N", "N", "Al", "Al", "Al", "N", "N", "N", "Ga", "Ga", "Ga", "N", "N", "N", "Al", "Al", "Al", "N", "N", "N", "Ga", "Ga", "Ga", "Al", "N", "N", "N", "Al", "Al", "N", "Ga", "N", "Ga", "N", "Ga", "Pt", "La", "Pt", "Pt", "Pt", "La", "Pt", "La", "Pt", "Pt", "Pt", "La", "Pt", "La"], "cartesian_positions_angstrom": [[-4.672, -1.838, -14.556], [-2.342, 2.272, -14.56], [-2.347, -0.485, -14.546], [-0.005, 3.635, -12.213], [-0.002, 5.393, -10.538], [-3.193, 0.027, -10.538], [-1.527, 2.75, -10.538], [-0.001, 1.746, -9.847], [-1.635, -0.874, -9.846], [-3.086, 1.85, -9.847], [-0.0, 1.806, -7.878], [-1.581, -0.904, -7.878], [-3.138, 1.82, -7.878], [-3.15, 0.002, -7.319], [-0.0, 5.443, -7.319], [-1.569, 2.726, -7.319], [-3.148, 0.001, -5.418], [-0.001, -0.002, -5.418], [-1.572, 2.725, -5.418], [-4.719, -0.909, -4.765], [-1.574, 4.54, -4.765], [-3.145, 1.816, -4.765], [-4.718, -0.908, -2.798], [-1.573, 4.54, -2.798], [-3.145, 1.816, -2.798], [-3.145, 0.0, -2.226], [0.0, 0.0, -2.226], [-1.573, 2.724, -2.226], [-3.145, 0.0, -0.334], [0.0, 0.0, -0.334], [-1.573, 2.724, -0.334], [-4.718, -0.908, 0.334], [-1.573, 4.54, 0.334], [-3.145, 1.816, 0.334], [-4.718, -0.908, 2.3], [-1.573, 4.54, 2.3], [-3.145, 1.816, 2.3], [-3.145, 0.0, 2.872], [0.0, 0.0, 2.872], [-1.573, 2.724, 2.872], [-3.146, 0.0, 4.795], [-0.001, -0.0, 4.762], [-1.573, 2.724, 4.754], [-4.741, -0.916, 5.431], [-1.556, 4.524, 5.43], [-3.142, 1.839, 5.431], [-1.574, 2.724, 8.065], [-4.757, -0.92, 7.394], [-3.138, 1.853, 7.394], [-1.545, 4.513, 7.394], [-3.146, -0.001, 7.82], [-4.719, -2.725, 8.008], [-3.146, -0.001, 9.619], [-1.682, 4.683, 10.596], [-4.72, -2.726, 9.946], [-3.219, 1.65, 10.591], [-1.575, 2.723, 10.099], [-4.544, -0.886, 10.585], [-3.145, -0.006, 12.688], [-1.575, 2.716, 13.066], [-1.562, 0.033, 14.924], [-3.979, 1.353, 14.919], [-3.909, -1.398, 14.925], [-1.57, 2.727, 16.543], [-0.002, -0.004, 17.234], [-3.148, -0.002, 17.726], [-3.146, 2.729, 19.489], [-0.784, 4.083, 19.496], [-0.793, 1.36, 19.489], [-3.147, -0.001, 21.175], [-1.576, 2.721, 21.752], [-0.005, -0.004, 22.583]]}}], "run_times": ["structure search with the learned potential PET-MAD (72 atoms): 606 s on 16 vCPUs (AMD EPYC).", "r²SCAN relaxation in our DFT code (72 atoms): 289 s on 16 vCPUs (Intel Xeon).", "r²SCAN single point in our DFT code (72 atoms): 205 s on 16 vCPUs (Intel Xeon)."]}